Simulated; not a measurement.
{"formula": "Ag2Nb4O11", "space_group": "R-3c", "property": "electronic permittivity and Born charges", "method": {"name": "HSE06 perturbation theory, with the ions held, on the structure from r²SCAN", "program": "dft", "known_error": "In our tests of HSE06 on 19 crystals without moments, the electronic permittivity was typically 2% from the measured one, and at worst 35% too low."}, "notes": ["The indices and the reflectance, at normal incidence, hold well below the gap and above the vibrations, and the polarisability is by Clausius and Mossotti's relation. A single permittivity is a mean over directions, and the single index and the reflectance follow from the mean electronic permittivity. The principal indices are listed lowest first, and the birefringence is their spread.", "Tensors have x along a and y in the plane of a and b, and a Born tensor is that of the atom at its site's listed position, with a row for each direction of the field. An element's sites are numbered in the structure's order.", "The remaining notes are on the crystal's structure and ground state.", "A measured crystal that otherwise matches it is reported with a distortion to a lower symmetry, which the calculated one lacks.", "r²SCAN puts Cu's and Ag's filled d levels too high, so such a compound's gap is typically 0.8 to 1.5 eV too narrow, and can close."], "caution": "Some of these results are doubtful; see the notes after them.", "structure": {"cell": {"a": 6.218, "c": 36.953}, "sites": [["Ag", "12c", 0, 0, 0.1702], ["Nb", "6b", 0, 0, 0], ["Nb", "18e", 0.3628, 0, 0.25], ["O", "12c", 0, 0, 0.0933], ["O", "18e", 0.7533, 0, 0.25], ["O", "36f", 0.0354, 0.2773, 0.531]], "relaxed_in": "r²SCAN", "starting_structure": "a calculated one from the Materials Project"}, "values": {"electronic_permittivity": 5.77, "refractive_index": 2.4, "principal_refractive_indices": [2.365, 2.365, 2.472], "birefringence": 0.107, "reflectance_below_the_gap": 0.17, "electronic_polarisability_Å3_per_formula_unit": 30.2, "electronic_permittivity_tensor": [[5.59, 0, 0], [0, 5.59, 0], [0, 0, 6.11]], "born_charges_e": [{"site": "Ag", "mean": 1.55, "tensor": [[1.55, 0.04, 0], [-0.04, 1.55, 0], [0, 0, 1.54]]}, {"site": "Nb1", "mean": 8.5, "tensor": [[7.47, 0.26, 0], [-0.26, 7.47, 0], [0, 0, 10.57]]}, {"site": "Nb2", "mean": 7.71, "tensor": [[6.97, 0, 0], [0, 8.11, 1.68], [0, 0.64, 8.05]]}, {"site": "O1", "mean": -2.94, "tensor": [[-3.68, -0.19, 0], [0.19, -3.68, 0], [0, 0, -1.46]]}, {"site": "O2", "mean": -3.09, "tensor": [[-2.28, 0, 0], [0, -5.74, 0.08], [0, -0.17, -1.25]]}, {"site": "O3", "mean": -3.27, "tensor": [[-1.69, 0.64, 0.82], [0.61, -2.92, -1.63], [0.84, -1.69, -5.19]]}]}, "ground_state": {"method": "r²SCAN", "program": "dft", "energy_above_hull_meV_per_atom": 8, "magnetic_order": "none"}, "notes_on_the_results": {"notes": ["The structure's stability wasn't tested in HSE06. In r²SCAN a vibration at Γ is imaginary, at 126i cm⁻¹."]}, "run_times": {"this_property": ["HSE06 single point (34 atoms, 16 k-points): 23 s on 16 vCPUs (Intel Xeon).", "HSE06 DFPT permittivity and Born charges with their ground state (34 atoms, 16 k-points, further k-points of its own for the field's response): 84 s on 32 vCPUs (Intel Xeon).", "Together these used 51 vCPU-minutes."]}}